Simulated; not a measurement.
{"formula": "Zn2PN3", "space_group": "Cmc2_1", "property": "an insulator's quasiparticle gap, as photoemission measures it", "method": {"name": "G₀W₀, starting from the crystal as relaxed in r²SCAN", "program": "dft", "settings": {"start": "PBE"}, "as_run": ["G₀W₀ from PBE, by the DFT code, on the structure that r²SCAN relaxed in the DFT code, with the screening's full dependence on frequency and without spin–orbit coupling or phonons. G₀W₀'s gap includes the effect of the self-energy's off-diagonal terms."], "by_quantity": ["band gap, least direct gap: G₀W₀ from PBE"], "in_general": "One step of many-body perturbation theory corrects a starting functional's band edges for screened exchange and correlation. Excitons, phonons and spin–orbit coupling, which usually lower absorption edges, are left out. Started from r²SCAN it averaged 0.1 eV above 24 simple solids' measured gaps, and started from HSE06 0.3, scattering by 0.2. Those tests extrapolated the basis, where this calculation takes the DFT code's correction for it, and their errors needn't hold where compact d or f levels form a band edge. None of these tests had the self-energy's off-diagonal terms. The DFT code calculates the quasiparticle levels. Our own scripts extrapolate them in k-points, apply the DFT code's correction for the incomplete basis and the effect of its off-diagonal terms, interpolate the corrections onto the crystal's denser bands, and for heavy atoms may estimate spin–orbit coupling from its effect in r²SCAN.", "caveats": ["One step of GW depends on its start. From PBE it usually leaves gaps too narrow, most with shallow filled d levels, or where it more than doubles PBE's gap."]}, "caution": "Some of these results are doubtful; see the notes after them.", "structure": {"cell": {"a": 9.329, "b": 5.448, "c": 4.931}, "sites": [["Zn", "8b", 0.165, 0.1593, 0], ["P", "4a", 0, 0.3401, 0.4871], ["N", "4a", 0, 0.3811, 0.8335], ["N", "8b", 0.1445, 0.1958, 0.4043]], "relaxed_in": "r²SCAN", "starting_structure": "a calculated one from the Materials Project"}, "values": {"band_gap_by_G₀W₀_from_PBE_in_eV": 4.36, "least_direct_gap_by_G₀W₀_from_PBE_in_eV": 5.18, "excess_of_the_least_direct_gap_over_the_band_gap_by_G₀W₀_from_PBE_in_eV": 0.82}, "notes_on_the_results": {"notes": ["G₀W₀ from PBE, by the DFT code, on the structure that r²SCAN relaxed in the DFT code, with the screening's full dependence on frequency and without spin–orbit coupling or phonons. G₀W₀'s gap includes the effect of the self-energy's off-diagonal terms.", "Band gap by G₀W₀: 4.36 eV, indirect, from a point near k = (1, 0.32, 0) to Γ. The least direct gap is 5.18 eV, at Γ. Here k is in the reciprocal axes of the conventional cell.", "In PBE, G₀W₀'s two edge states lie 2.71 eV apart. With bare exact exchange in place of PBE's exchange and correlation they would lie 11.8 eV apart, so screening and the bands' mixing together take back 7.5 eV. The quasiparticles' weights Z are 0.78 at the top and 0.81 at the bottom.", "Convergence: 64 k-points, with the screening and the empty bands cut off at 100 eV, give an unconverged 4.15 eV between the two states that form the edges once the basis is corrected, but before the bands mix. Extrapolating the mesh, from 32 and 64 points, changes that by −0.01 eV. The DFT code's own correction for the incomplete basis, taken from two further runs on that finer mesh, one without it and one with it and with the program's own choice of bands and screening cutoff, changes it by +0.28 eV. The self-energy's off-diagonal terms, which let the bands mix, are from one more run on that mesh, and change the gap by −0.05 eV. An edge lies between the mesh's points, where the correction is interpolated. The numerical error is about ±0.25 eV, mostly from the basis. That error's share from the basis isn't measured for this crystal, but is taken as 40% of the correction, and at least 0.25 eV. That of the mixing isn't estimated, and is left out.", "Where PBE mixes Zn's filled 3d levels into the valence top, the off-diagonal terms can undo part of that and raise the top, though no second code has checked by how much. The weights Z, the gaps between the same states and any remark on the bands' order are for the states before they mix. The compact d levels of Zn converge very slowly with the basis in GW, so where they form a band edge, the gap rests on the DFT code's correction for that basis, and may be off by a few tenths of an eV. But its accuracy isn't established for Zn, where the error may be larger. Spin–orbit coupling changes r²SCAN's gap by under 0.02 eV.", "The self-energy's off-diagonal terms, which G₀W₀ usually leaves out, are included here. They change its band gap by −0.05 eV, and that figure may be off by an amount that isn't measured for this crystal."], "on_the_method": {"caveats": ["Where PBE mixes Zn's filled 3d levels into the valence top, the off-diagonal terms can undo part of that and raise the top, though no second code has checked by how much. The weights Z, the gaps between the same states and any remark on the bands' order are for the states before they mix. The compact d levels of Zn converge very slowly with the basis in GW, so where they form a band edge, the gap rests on the DFT code's correction for that basis, and may be off by a few tenths of an eV. But its accuracy isn't established for Zn, where the error may be larger.", "The self-energy's off-diagonal terms, which G₀W₀ usually leaves out, are included here. They change its band gap by −0.05 eV, and that figure may be off by an amount that isn't measured for this crystal.", "An edge lies between the mesh's points, where the correction is interpolated. The numerical error is about ±0.25 eV, mostly from the basis. That error's share from the basis isn't measured for this crystal, but is taken as 40% of the correction, and at least 0.25 eV. That of the mixing isn't estimated, and is left out."], "uncertainty_of_the_calculation": {"band gap": "0.25 eV"}}}, "run_times": {"this_calculation": ["G₀W₀@PBE quasiparticle energies with their ground state, 2 runs (12 atoms, 329 bands, 100 eV screening cutoff): 4.5 min (32 k-points) and 9.9 min (64 k-points) on 4 vCPUs (AMD EPYC).", "G₀W₀@PBE quasiparticle energies without the basis correction, with their ground state (12 atoms, 64 k-points, 329 bands, 100 eV screening cutoff): 2.1 min on 4 vCPUs (Intel Xeon).", "G₀W₀@PBE quasiparticle energies with the basis correction, with their ground state (12 atoms, 64 k-points, 226 bands, 100 eV screening cutoff): 2.6 min on 4 vCPUs (Intel Xeon).", "G₀W₀@PBE quasiparticle energies with the basis correction and off-diagonal terms, with their ground state (12 atoms, 64 k-points, 226 bands, 100 eV screening cutoff): 4.4 min on 4 vCPUs (Intel Xeon).", "r²SCAN single point with band energies, 2 runs (12 atoms, 72 k-points): 5 s (bands at 1 k-point) and 7 s (bands at 13 k-points) on 4 vCPUs.", "r²SCAN+SOC single point with band energies (12 atoms, 72 k-points, with a search for the band edges over many further k-points): 12 s on 16 vCPUs (Intel Xeon).", "Together these used 98 vCPU-minutes."]}}